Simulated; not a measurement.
{"formula": "CaAu6Bi2", "space_group": "P3m1", "property": "Bader charges", "method": {"name": "r²SCAN, with Bader's analysis of the density", "program": "our DFT code", "known_error": "In our tests on over 100 crystals, our DFT code's and VASP's mean charges of an element differed by 0.01 e in the median, and by about 0.3 e at most, in perchlorates, where our DFT code's match a calculation with all the electrons."}, "notes": ["Sites are numbered by element in the order of the structure's list, and are given only where an element's atoms differ by 0.05 e or more.", "A Bader charge is not an oxidation state: in a salt it's usually smaller, and in an alloy it also counts how the atoms share the space.", "Our own script averages the atoms' charges, and gives any maximum of the density on a bond between two like atoms of a non-metal or metalloid to those atoms.", "Electrons between the atoms, as in an electride, count as an atom's unless the density has a maximum there.", "The values leave out spin–orbit coupling."], "structure": {"cell": {"a": 5.653, "c": 13.922}, "sites": [["Ca", "1a", 0, 0, 0], ["Ca", "1b", "1/3", "2/3", 0.3296], ["Au", "1a", 0, 0, 0.3724], ["Au", "1b", "1/3", "2/3", 0.7087], ["Au", "1c", "2/3", "1/3", 0.0416], ["Au", "3d", 0.1678, 0.8322, 0.5381], ["Au", "3d", 0.5, 0.5, 0.8766], ["Au", "3d", 0.8333, 0.1667, 0.2088], ["Bi", "1a", 0, 0, 0.7428], ["Bi", "1b", "1/3", "2/3", 0.0831], ["Bi", "1c", "2/3", "1/3", 0.4266], ["Bi", "1c", "2/3", "1/3", 0.6692]], "relaxed_in": "r²SCAN", "starting_structure": "a calculated one from the Materials Project"}, "values": {"mean_charges_e": {"Ca": 1.48, "Au": -0.36, "Bi": 0.35}, "charges_of_unlike_sites_e": {"Au1": -0.4, "Au2": -0.29, "Au3": -0.4, "Au4": -0.32, "Au5": -0.36, "Au6": -0.41, "Bi1": 0.38, "Bi2": 0.13, "Bi3": 0.34, "Bi4": 0.57}, "mean_basin_volumes_Å3": {"Ca": 13.8, "Au": 21.2, "Bi": 25.8}}, "ground_state": {"method": "r²SCAN", "program": "our DFT code", "energy_above_hull_meV_per_atom": 28, "magnetic_order": "none"}, "run_times": {"this_property": ["Our DFT code, r²SCAN single point with Bader charges (18 atoms, 243 k-points): 30 s on 16 vCPUs (Intel Xeon)."]}}